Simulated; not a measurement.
{"formula": "LaAu5In", "space_group": "P4/nmm", "property": "optical response and colour of a metal", "method": {"name": "r²SCAN", "program": "dft", "known_error": "In our tests on 21 metals, its reflectance near 633 nm missed the measured one by 4 percentage points in the median, but by 19 to 28 in copper, TiN and AuAl₂, and in an earlier test by 38 in VN."}, "notes": ["The spectrum is that of independent particles, without local fields or spin–orbit coupling. The free electrons' damping isn't calculated, but taken as 0.1 eV. The transitions between bands are smeared by 0.1 eV, and their lifetimes, which would smooth peaks and dips, are left out.", "A reflectance is a flat surface's at normal incidence, and the colour is that of its mirror reflection in daylight. They and ε are means over polarisations. The film is free-standing and has that mean ε, and the sunlight is AM1.5G. The sphere is far smaller than the wavelength, and a value for a range is a mean over photon energy.", "r²SCAN puts the filled d bands of Au too high, so any transitions from them begin too low, in a true metal by some tenths of an eV. r²SCAN misplaces the f levels of La, so the transitions from or to them are unreliable.", "The lowest plasmon is taken as the first energy at which ε₁ rises through zero with an ε₂ under 2, or under 5 if that zero is sharp. The strongest peak of energy loss can lie far higher. Over 8 eV ε₁ often grazes zero, so the plasmon can be many eV wide, and another zero could have counted. Its energy hasn't been tested against measurement."], "structure": {"origin_choice": 2, "cell": {"a": 7.234, "c": 5.499}, "sites": [["La", "2c", 0.25, 0.25, 0.2422], ["Au", "2a", 0.75, 0.25, 0], ["Au", "8j", 0.056, 0.056, 0.7479], ["In", "2b", 0.75, 0.25, 0.5]], "relaxed_in": "r²SCAN", "starting_structure": "a guess, made by putting other elements into another crystal's structure, and relaxing or resizing it with learned potentials"}, "values": {"unscreened_plasma_energy_of_free_electrons_eV": 4.65, "least_unscreened_plasma_energy_over_polarisations_eV": 4.59, "polarisation_of_plasmon_and_onset": "none, as they are those of the mean ε", "lowest_plasmon_eV": 10.78, "interband_onset_eV": null, "reflectance_percent": {"450 nm": 53, "550 nm": 60, "633 nm": 63, "650 nm": 62}, "permittivity_at_633_nm": {"ε1": -6.4, "ε2": 24}, "interband_ε2": {"0.5 eV": 65, "0.75 eV": 44, "1 eV": 35, "1.25 eV": 26, "1.5 eV": 24, "2 eV": 23, "3 eV": 12, "5 eV": 6.2}, "plasmonic_quality_−ε1/ε2_at_633_nm": 0.27, "colour_CIELAB": {"L*": 82, "a*": 1, "b*": 6, "C*": 6}, "sunlight_absorbed_by_an_opaque_piece_percent": 38, "daylight_through_a_10_nm_film_percent": 25, "width_of_hyperbolic_range_eV": 0.0, "absorption_of_a_small_sphere_in_water_um2_per_um3": {"400 to 700 nm": 18, "700 to 1350 nm": 5.2}, "mean_interband_ε2_from_800_to_2500_nm": 36}, "ground_state": {"method": "r²SCAN", "program": "dft", "energy_above_hull_meV_per_atom": 0, "magnetic_order": "none"}, "notes_on_the_results": {"notes": ["The free electrons' plasma energy is 4.65 eV (4.7 across c and 4.6 along c). With the transitions between bands, the lowest plasmon lies at 10.78 eV, where the mean ε₁ rises through zero and ε₂, with the free electrons' part, is 1.8.", "The mean ε₂ of the transitions between bands is already over 1 at 0.3 eV, the lowest energy that is looked at, so no onset is given. A clear window, in which it stays under 1 just above the plasmon, is looked for only where the plasmon lies under 5 eV.", "At 633 nm, depending on the polarisation, it reflects 64% across c and 60% along c, a contrast of 5 points by the unrounded values.", "The absorption of a small sphere of it in water has no strong, clear peak between 0.5 and 5 eV, but rises to 77 μm² per μm³ by 5 eV. The sphere's plasmon needs ε₁ near −3.5 and a small ε₂.", "From 1.47 eV to 1.95 eV, ε₁ is negative for one polarisation and positive for another. But to count as hyperbolic it has to be larger in size than ε₂ in both, and no such range is 0.05 eV wide. Within that stretch it comes nearest at 1.64 eV, where ε is −9.1 + 26i across c and 7.7 + 17i along c."]}, "run_times": {"this_property": ["r²SCAN single point with independent-particle optics (14 atoms, 200 k-points, 100-point k-mesh for the optics, 228 bands, k·p interpolation between the k-points): 3.0 min on 4 vCPUs (Intel Xeon)."]}}